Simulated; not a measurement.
{"formula": "LiYbAlCl6", "space_group": "P-31c", "property": "refractive index and optical absorption", "method": {"name": "r²SCAN with spin–orbit coupling, by independent particles, with the shift that would give HSE06's gap without the coupling, and without excitons, local fields or phonons", "program": "dft", "known_error": "We have no test on compounds of ytterbium, and in our tests on 54 other crystals with direct gaps over 1.2 eV, it missed the refractive index measured below the gap by 3% on average."}, "notes": ["Each transition is smeared by 0.1 eV, which limits how well an onset is placed.", "HSE06 puts ytterbium's filled 4f levels too high, so a gap that starts from them is too narrow, and far too narrow with the coupling.", "The remaining notes are on the crystal's structure and ground state.", "r²SCAN binds trivalent Yb too weakly, by about 0.6 eV for each Yb atom beyond its usual error, and divalent YbCl₂ by 0.4, in our tests against measurement.", "r²SCAN puts ytterbium's filled 4f states too high, so the real gap may be much wider than r²SCAN's.", "With spin–orbit coupling a gap in r²SCAN is usually too narrow, so it needn't be nearer the real one than the gap without."], "caution": "Some of these results are doubtful; see the notes after them.", "values": {"refractive_index_at_long_wavelengths": 1.77, "electronic_permittivity": 3.14, "refractive_index_at_589_nm": 1.83, "refractive_index_at_589_nm_by_polarisation": {"across c": 1.83, "along c": 1.84}, "birefringence_at_long_wavelengths": 0.007, "birefringence_at_589_nm": 0.013, "abbe_number": 9.5, "onset_of_direct_absorption_at_1_per_μm_eV": 2.88, "onset_above_band_gap_eV": 0.0, "onset_of_direct_absorption_at_10_per_μm_eV": 2.96, "direct_absorption_at_589_nm_per_μm": 0, "efficiency_of_an_ideal_solar_cell_0.5_μm_thick_by_direct_absorption_percent": 5.5}, "structure": {"cell": {"a": 6.287, "c": 11.758}, "sites": [["Li", "2c", "1/3", "2/3", 0.25], ["Yb", "2b", 0, 0, 0], ["Al", "2d", "2/3", "1/3", 0.25], ["Cl", "12i", 0.0227, 0.3684, 0.6358]], "relaxed_in": "r²SCAN", "starting_structure": "a calculated one from the Open Quantum Materials Database"}, "ground_state": {"method": "r²SCAN", "program": "dft", "energy_above_hull_meV_per_atom": 58, "magnetic_order": "none"}, "notes_on_the_results": {"notes": ["The shift to HSE06's gap, of 2.30 eV, is probably set by d or f levels. It would then be false for the other transitions, and this spectrum far from the real one.", "Every transition is moved up by 2.30 eV, which without the coupling would make the least direct gap 3.39 eV, as in HSE06. The coupling narrows r²SCAN's least direct gap by 0.51 eV, to 0.59 eV, which the shift makes 2.88 eV. The band gap is taken as 2.88 eV too, since the change in r²SCAN's would leave the one in HSE06 at 2.89 eV, above that direct gap.", "Up to 10 eV, the mean ε₂, smoothed by 0.1 eV, has peaks of 1.7 at 3.1 eV, 0.80 at 4.6 eV and 0.54 at 5.9 eV.", "Sunlight (AM1.5G) offers 2.5 mA/cm² above the band gap of 2.88 eV, of which a film 500 nm thick on a mirror, with no reflection at its front, absorbs 2.3. With only the radiative loss of a perfect absorber with that gap, a film's efficiency would be 5.5%. That is as uncertain as the absorption near the edge.", "Without the coupling, by the same functional and shift, absorption would reach 1 per μm at 3.39 eV, which is at its band gap of 3.39 eV; the index at 589 nm would be 1.78; the Abbe number would be 23.2; a film's efficiency would be 1.7%.", "The shift exceeds the unshifted direct gap with the coupling, so the strength of the absorption near the edge is uncertain. r²SCAN misplaces the f levels of Yb, so the transitions from or to them are unreliable.", "HSE06's own gap with the coupling is 2.75 eV, where this spectrum takes 2.88."]}, "run_times": {"this_property": ["HSE06 single point with band energies (18 atoms, 48 k-points, bands at 3 k-points): 88 s on 16 vCPUs (AMD EPYC).", "r²SCAN+SOC single point with band energies (18 atoms, 32 k-points, with a search for the band edges over many further k-points): 25 s on 16 vCPUs (Intel Xeon).", "r²SCAN+SOC single point with independent-particle optics (18 atoms, 75 k-points, 2,025-point k-mesh for the optics, 172 empty bands): 61 min on 32 vCPUs (Intel Xeon).", "r²SCAN single point with independent-particle optics (18 atoms, 75 k-points, 2,025-point k-mesh for the optics, 158 bands): 2.3 min on 16 vCPUs (Intel Xeon).", "r²SCAN single point with independent-particle optics (18 atoms, 48 k-points, 158 bands, k·p interpolation between the k-points): 74 s on 4 vCPUs (Intel Xeon).", "Together these used 33 vCPU-hours."]}}